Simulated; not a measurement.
{"title": "Selective deposition: binding and first reactions of Hf(MeCp)₂Me(OMe) [methoxo(methyl)bis(methylcyclopentadienyl)hafnium] on bare amorphous HfO₂", "notation": "A star marks what is bound to the surface. MeCp is methylcyclopentadienyl, Me is methyl and OMe is methoxo.", "series": [{"series": "Selective deposition: Hf(MeCp)₂Me(OMe) [methoxo(methyl)bis(methylcyclopentadienyl)hafnium] on each surface", "what_changes": "the surface"}, {"series": "Selective deposition: each precursor on bare amorphous HfO₂", "what_changes": "the precursor"}], "method": {"slab": "The slab was cut from a glass that the learned potential PET-MAD-S 1.6 quenched from the melt, and that r²SCAN+rVV10 relaxed to zero stress. Its lower part is held, and carries three split water molecules. That potential placed the water, and annealed the slab, and r²SCAN+rVV10 then chose among several forms. For this record DFT relaxed all but the 49 held atoms of the slab's 93 (Hf₂₈H₆O₅₉), in a periodic cell of 11.05 by 10.82 Å at 92° (1.19 nm²) that is 35 Å high.", "dft": "Plane-wave PAW DFT, with a cutoff of 540 eV (around which the plane waves fade out), the Γ point alone, Gaussian smearing of 0.01 eV and a dipole correction. Each gas is one molecule in a box, at the same cutoff. Structures were converged on r²SCAN+rVV10's own forces, to 0.03 eV/Å unless a doubt says otherwise, by our optimiser, in which a learned potential only chooses the next point. Each energy is then a single point with a search for lower electronic states, magnetic ones included. The values in HSE06-D3(BJ), optB88-vdW, rev-vdW-DF2 and ωB97M-V are such single points on r²SCAN+rVV10's structures, and not those methods' own minima or saddles.", "search_for_poses": "Poses of the whole molecule were proposed by the learned potential PET-MAD-S 1.6.0 and another learned potential, from 240 starts and by brief heating. DFT relaxed 6 of the lowest. The bound state is the lowest that stayed whole, of those and of the reactions' own starts, and a lower one may exist.", "search_for_reactions": "The sorts of reaction were chosen by rule, from the molecule's groups and the face's sites. Each was searched with the potential PET-MAD (PET-MAD-S 1.6, learned from r²SCAN without spin), with D3(BJ) added, from many docked starts at a few sites of each kind and from the lowest poses, by climbing from half-made bonds and by driving them. A second search with a learned potential proposed further paths. DFT followed the likeliest paths of the likeliest sorts, going by their tops and by how firmly their products are held. A product is its own path's, and a lower one may lie at another site. No barrier was searched for between the gas, the bound state and a path's own start. A lower path, or another reaction altogether, may exist.", "warnings": "The optimiser's points go through the program's interface for dynamics, which can warn of a trajectory's energy whenever the search jumps to an unrelated structure. A real change of electronic state at a given structure shows against its single point, and is then listed as a doubt.", "states": "All of these are r²SCAN+rVV10's, unless a key names another method. An atom's number is its place in the cell, and a bonded neighbour is any atom within about 1.3 times the sum of the covalent radii, which at a saddle can be a mere contact. Energies count from the surface before the step, with any arriving gas far away. An imaginary wavenumber is from DFT's curvature along a direction that the optimiser's model gave, so its size is a lower limit. A slab's gap and edges are those of the whole thin slab at its k-points, surface states and underside included, so they aren't the material's own. Where a molecule has no bound empty level, its LUMO is a state of its box. The dipole is the whole cell's, and is positive where its positive end is on top. Positions are those of the molecule and the atoms that hold it, with the vacuum along +z."}, "known_errors": ["This method's transition states missed our check against measurements: r²SCAN+rVV10 put 18 of 19, mostly of small molecules on silicon and metals, lower against the gas than experiments do, and was off by 0.38 eV on average (76% of their mean size, or 3.7 decades in a rate at 250 °C), and rev-vdW-DF2 by 0.30 eV (59%). A second check judged r²SCAN+rVV10's mean errors by pass marks that we fixed beforehand. Its measurements are mostly of small molecules, and its desorptions mostly of weakly bound ones, near 200 K. The 55 free-energy barriers to desorption from metals were 22% off, mostly too high, which passes, but is no better than guessing one value for all (rev-vdW-DF2 was 30% off, mostly too low, and misses). Without Au and Ag r²SCAN+rVV10's error is 32%, which would miss. The 31 on bare oxides and graphite were 18% off, which passes (rev-vdW-DF2 was 29% off, and misses). The 20 prefactors of desorption were 1.5 decades off, mostly too high, which only just passes, but is no better than guessing one value for all. The 16 free-energy barriers to a first reaction on metals were 26% off, mostly too low, which misses (rev-vdW-DF2 was 26% off, mostly too low, and misses). The 14 free-energy barriers to a layer's decomposition on metals were 51% off, mostly too high, which misses, and is no better than guessing one value for all (rev-vdW-DF2 was 50% off, and misses). The worst was four times too high, in a perfect layer that left its fragments no free site, and 3 more layers gave no value. The 10 chances that a precursor reacts at a collision were 4.2 decades off, too high in 8, which misses, and is no better than guessing one value for all (rev-vdW-DF2 was 4.0 decades off, too high in 8, and misses). About half of those references are our estimates from the dose that saturates a face, whereas the calculation is for its best site. The 12 chances that H₂ or CH₄ reacts at a collision with a metal were 1.6 decades off, too high in 12, which passes (rev-vdW-DF2 was 1.0 decades off, too high in 10, and passes). The 43 full layers' densities were 27% off, which misses. On metals the outcome was right for 42 of 43 molecules that react on heating, and 18 of 27 that leave whole, which misses. Another 5 of its slowest cases hadn't ended. No rate was checked for a precursor of Mo, Ru or Hf, on a native oxide, or for any precursor on a layer.", "In r²SCAN+rVV10, 39 bound states moved by 0.02 eV on average (1% of the binding), and by 0.2 eV at most. The tops of 34 fastest reactions moved by 0.11 eV (11% of the barrier): four were lower by 0.1 to 0.5 eV, and three were higher, the worst by 0.8 and 1.2 eV. Once a slower reaction's top fell by 0.5 eV, which made it the fastest. Both searches share their potentials and their rules for sites, so they can miss the same path.", "Outside the rates, energies are electronic ones, extrapolated to no smearing, with no zero-point, thermal or entropy terms and no spin–orbit coupling. They hold for this slab and coverage, and the slab's size wasn't varied for this case.", "The face is one ideal slab, without steps, defects or impurities other than any that its description names, and it carries one such molecule in each cell.", "These are calculated steps on ideal slabs, and no forecast of whether or where a film grows, even where the methods agree. A rule that we built on such steps called 22 of 50 published cases of selective deposition rightly (44%), where always saying “no selectivity” gets 25."], "doubts": ["This is one patch of 1.2 nm² of one glass, whose sites differ from each other and from other patches'.", "Some of these results are doubtful; see the notes after them."], "binding": {"value": {"quantity": "adsorption energy, which is negative where it binds. With its sign turned it's the barrier to desorption, if none lies in the way of adsorption", "eV": {"r²SCAN+rVV10": -2.87, "HSE06-D3(BJ)": -3.06, "optB88-vdW": -2.79, "rev-vdW-DF2": -2.34, "ωB97M-V": -3.09}, "agreement": "The slab's 5 methods with dispersion agree on the sign, and span 0.75 eV, or 26% of r²SCAN+rVV10's value."}, "relaxed_poses_above_the_lowest_in_r²SCAN+rVV10_eV": "0.00 (it reacted), 0.07, 0.69, 0.87, 0.88, 0.89. These are the relaxations' own energies, before any search for a lower magnetic state.", "held_by": "1 bond between its O and the face's Hf, 2 bonds between its Hf and the face's O and 1 bond between its C and the face's Hf", "shortest_distances_Å": {"its O to the face's Hf": 2.02, "its Hf to the face's O": 2.14, "its C to the face's Hf": 2.52}, "its_most_stretched_bond": "Hf–C, by 57%", "states": {"the surface alone": {"bonded_neighbours_Å": {"O82": "Hf64 1.97, Hf74 2.01", "Hf84": "O68 2.01, O83 2.01, O54 2.02, O81 2.06, O78 2.22"}, "bader_charges_e": {"O82": -1.26, "Hf84": 2.67}, "gap_eV": {"r²SCAN+rVV10": 4.29, "HSE06-D3(BJ)": 5.35}, "band_edges_from_the_vacuum_eV": {"r²SCAN+rVV10": {"highest_filled": -7.09, "lowest_empty": -2.8}, "HSE06-D3(BJ)": {"highest_filled": -7.79, "lowest_empty": -2.43}}, "dipole_e_Å": -0.37}, "the free molecule": {"bonded_neighbours_Å": {"Hf94": "O126 1.93, 11 C at 2.26 to 2.56", "O126": "C125 1.39, Hf94 1.93"}, "bader_charges_e": {"Hf94": 2.27, "O126": -1.24}, "homo_lumo_gap_eV": {"r²SCAN+rVV10": 4.4, "HSE06-D3(BJ)": 5.19}}, "the bound molecule": {"bonded_neighbours_Å": {"O82": "Hf74 2.06, Hf64 2.07, Hf94 2.14", "Hf84": "O81 2.00, O126 2.02, O68 2.03, O78 2.19, O54 2.23, O83 2.34", "Hf94": "O82 2.14, O83 2.16, O126 2.42, 8 C at 2.29 to 2.86", "O126": "C125 1.43, Hf84 2.02, Hf94 2.42"}, "bader_charges_e": {"O82": -1.33, "Hf84": 2.7, "Hf94": 2.43, "O126": -1.25, "sum over the atoms from the gas": 0.06}, "gap_eV": {"r²SCAN+rVV10": 2.86, "HSE06-D3(BJ)": 3.62}, "dipole_e_Å": -0.08}}, "vibrations": {"method": "r²SCAN+rVV10, harmonic, with imaginary wavenumbers written as negative", "moving_atoms": "C14H20HfO3", "zero_point_energy_less_the_reactants_eV": 0.04, "wavenumbers_per_cm": [3252, 3226, 3222, 3217, 3210, 3187, 3180, 3133, 3132, 3111, 3097, 3087, 3080, 3073, 3063, 3061, 3017, 3011, 3007, 2983, 1541, 1528, 1499, 1494, 1487, 1481, 1471, 1464, 1453, 1445, 1438, 1424, 1421, 1420, 1400, 1392, 1391, 1383, 1378, 1273, 1259, 1254, 1241, 1177, 1161, 1152, 1091, 1086, 1076, 1062, 1051, 1045, 1042, 1039, 1036, 994, 989, 957, 952, 921, 896, 879, 870, 850, 836, 821, 799, 763, 684, 674, 647, 645, 639, 627, 622, 621, 606, 578, 540, 522, 477, 426, 400, 363, 357, 353, 333, 320, 302, 299, 283, 257, 257, 252, 247, 237, 225, 208, 204, 196, 191, 164, 156, 139, 127, 119, 105, 97, 82, 63, 58, 56, 43, 36]}, "positions_Å": "O54 0.46 6.88 14.00; Hf64 2.29 10.12 14.75; O68 3.01 8.10 14.25; Hf74 4.52 11.59 16.62; O78 0.93 4.95 15.86; O81 3.42 5.21 15.39; O82 2.92 10.29 16.72; O83 0.95 8.69 15.97; Hf84 2.14 6.73 15.46; Hf94 1.48 9.31 17.96; C95 0.47 8.54 20.22; C96 0.72 7.34 19.52; C97 1.57 6.20 19.97; C98 -0.13 7.34 18.39; C99 -0.90 8.52 18.40; C100 -0.53 9.27 19.54; H101 0.95 8.84 21.14; H102 2.45 6.52 20.52; H103 1.89 5.58 19.12; H104 0.99 5.55 20.64; H105 -0.18 6.55 17.66; H106 -1.65 8.82 17.68; H107 -0.95 10.21 19.84; C108 4.66 11.37 19.12; C109 3.48 11.89 19.73; C110 3.16 13.32 19.99; C111 2.69 10.80 20.08; C112 3.33 9.59 19.66; C113 4.59 9.96 19.11; H114 5.57 11.94 18.95; H115 3.99 13.83 20.47; H116 2.28 13.41 20.64; H117 2.95 13.85 19.06; H118 1.75 10.88 20.61; H119 3.13 8.61 20.07; H120 5.36 9.29 18.77; C121 0.56 11.40 17.93; H122 1.29 12.12 17.55; H123 -0.33 11.44 17.29; H124 0.24 11.77 18.92; C125 3.97 6.91 17.89; O126 2.78 7.39 17.27; H127 4.85 7.27 17.35; H128 3.99 5.82 17.89; H129 4.02 7.25 18.92"}, "reactions": [{"sort": "scission of its Hf–Me bond", "equation": "Hf(MeCp)₂Me(OMe) → Hf(MeCp)₂(OMe)* + Me*", "reacting_bonds": {"where_the_path's_search_began": "with the molecule's Hf brought to an O atom bonded to two Hf, and its C to a Hf atom bonded to five O", "bonds_to_form": ["Hf94–O82", "C121–Hf84"], "bonds_to_break": ["Hf94–C121"]}, "outcome": "No barrier was found along this path. DFT followed it downhill to the reacted state. It starts 0.23 eV below the reactants apart, with the gas's nearest atom 2.9 Å from one of the surface's. That took a rough scan of the bonds' lengths out of a shallow minimum, which rose by no more than 0.02 eV.", "values": [{"quantity": "reaction energy with all the products on the surface, from the reactants apart", "eV": {"r²SCAN+rVV10": -2.94, "HSE06-D3(BJ)": -3.2, "optB88-vdW": -2.75, "rev-vdW-DF2": -2.38, "ωB97M-V": -3.12}, "agreement": "The slab's 5 methods with dispersion agree on the sign, and span 0.82 eV, or 28% of r²SCAN+rVV10's value."}], "states": [{"state": "the path's start", "is": "no minimum, but the point from which DFT's free relaxation began, as the potential's search placed it", "energy_eV": -0.23, "lengths_Å": {"Hf94–O82": 4.64, "C121–Hf84": 4.54, "Hf94–C121": 2.25}}, {"state": "the path's end", "is": "a minimum", "energy_eV": -2.94, "lengths_Å": {"Hf94–O82": 2.0, "C121–Hf84": 2.24, "Hf94–C121": 3.89}, "bonded_neighbours_Å": {"O82": "Hf94 2.00, Hf64 2.18, Hf74 2.26", "Hf84": "O81 2.00, O68 2.11, O54 2.16, O83 2.18, O78 2.19, C121 2.24", "Hf94": "O82 2.00, O126 2.04, 10 C at 2.49 to 2.64", "C121": "H123 1.09, H124 1.10, H122 1.10, Hf84 2.24"}, "bader_charges_e": {"O82": -1.34, "Hf84": 2.61, "Hf94": 2.38, "C121": -0.45, "sum over the atoms from the gas": 0.13}, "gap_eV": {"r²SCAN+rVV10": 3.57, "HSE06-D3(BJ)": 4.46}, "dipole_e_Å": 0.43, "other_bonds_since_the_reactants": "Hf74–O126 formed"}], "positions_Å": {"the path's end": "O54 0.45 6.83 13.95; Hf64 2.33 10.06 14.81; O68 3.06 8.14 14.29; Hf74 4.71 12.03 16.36; O78 0.91 4.86 15.77; O81 3.44 5.38 15.32; O82 3.23 10.38 16.77; O83 1.00 8.67 15.82; Hf84 1.99 6.75 15.46; Hf94 3.42 10.06 18.73; C95 4.89 8.89 20.46; C96 5.84 9.37 19.53; C97 6.97 10.30 19.80; C98 5.57 8.72 18.30; C99 4.51 7.81 18.48; C100 4.07 7.92 19.82; H101 4.83 9.19 21.50; H102 7.07 11.03 19.00; H103 7.90 9.74 19.85; H104 6.85 10.82 20.75; H105 6.10 8.90 17.38; H106 4.12 7.15 17.73; H107 3.28 7.35 20.27; C108 2.12 11.53 20.36; C109 1.43 11.65 19.13; C110 1.20 12.91 18.36; C111 0.92 10.37 18.80; C112 1.28 9.47 19.85; C113 2.00 10.20 20.82; H114 2.62 12.33 20.88; H115 0.54 13.58 18.91; H116 0.73 12.67 17.41; H117 2.14 13.45 18.17; H118 0.40 10.11 17.89; H119 1.01 8.43 19.89; H120 2.41 9.80 21.73; C121 1.73 6.72 17.68; H122 0.64 6.58 17.77; H123 1.95 7.66 18.19; H124 2.22 5.90 18.22; C125 4.95 12.79 19.47; O126 4.53 11.76 18.57; H127 4.20 13.58 19.49; H128 5.89 13.22 19.12; H129 5.09 12.37 20.46"}}], "rates": {"about": "Rates are by transition-state theory, from each named method's energies on r²SCAN+rVV10's structures, with a value for each temperature. The spread is the range of the methods' logarithms. rev-vdW-DF2 and optB88-vdW are close kin, so their agreement shows little. Gases are ideal, with their translation, rigid rotation, symmetry number and spin. Calculated vibrations are r²SCAN+rVV10's harmonic ones, of the whole molecule and of the surface's light atoms that it engages. A small imaginary one counts as real, and any under 50 cm⁻¹ is raised to that. Every site is taken to cover 0.2 nm², to match the calculated one, to ignore its neighbours and to trap each molecule that strikes it while it's empty. Desorption follows from that by detailed balance. “At once” marks a constant over kT/h, about 10¹³ s⁻¹, where this theory fails and no spread is given. A reaction's rate is how fast an unreacted site is converted for good, if that were its only reaction. A product can fall back until its by-product leaves, or until a further step uses it up, which is assumed to take a second. Only the time that a site spends unreacted is counted, so a rate can exceed that step's. A reaction with no barrier, whose product lies below the bound molecule, is taken straight from the gas, with no wait as that molecule, so its rate is an upper limit. The rate includes the wait for a molecule, so it can't exceed the collisions, and methods that all reach that limit may still differ on the barrier. Tunnelling, other conformers and a weakly bound molecule's free gliding are left out, so the spread isn't the whole error. These are single steps on an ideal face, and not rates of growth.", "celsius": [150, 250, 350, 450], "gas_pressure_Pa": 10, "log10_collisions_with_a_site_per_second": [4.1, 4.1, 4.0, 4.0], "the_whole_molecule": {"vibrations": "calculated", "entropy_of_adsorption_J_per_mol_K_at_250_C_and_1_bar": -239, "desorption": {"log10_prefactor_per_second_at_250_C": 20.4, "arrhenius_activation_energy_eV_at_250_C": {"r²SCAN+rVV10": 2.77, "rev-vdW-DF2": 2.23, "optB88-vdW": 2.69, "HSE06-D3(BJ)": 2.96, "ωB97M-V": 2.99}, "log10_rate_constant_per_second": {"r²SCAN+rVV10": [-12.6, -6.3, -2.0, 1.0], "rev-vdW-DF2": [-6.3, -1.2, 2.3, 4.7], "optB88-vdW": [-11.7, -5.5, -1.4, 1.6], "HSE06-D3(BJ)": [-14.9, -8.2, -3.6, -0.3], "ωB97M-V": [-15.3, -8.5, -3.8, -0.5], "spread": [9.0, 7.3, 6.1, 5.2]}}, "log10_share_of_sites_taken_if_it_did_not_react": {"r²SCAN+rVV10": [0.0, 0.0, 0.0, 0.0], "rev-vdW-DF2": [0.0, 0.0, 0.0, -0.8], "optB88-vdW": [0.0, 0.0, 0.0, 0.0], "HSE06-D3(BJ)": [0.0, 0.0, 0.0, 0.0], "ωB97M-V": [0.0, 0.0, 0.0, 0.0], "spread": [0.0, 0.0, 0.0, 0.8]}}, "reactions": [{"equation": "Hf(MeCp)₂Me(OMe) → Hf(MeCp)₂(OMe)* + Me*", "note": "No barrier was found on the path to its product. By r²SCAN+rVV10 at 450 °C its product mostly falls back, so its rate rests on the assumed further step, and would be higher if that is quicker.", "vibrations": "calculated", "log10_rate_of_first_reaching_its_product_per_site_per_second": {"r²SCAN+rVV10": [4.1, 4.1, 4.0, 4.0], "rev-vdW-DF2": [4.1, 4.1, 4.0, 4.0], "optB88-vdW": [4.1, 4.1, 4.0, 4.0], "HSE06-D3(BJ)": [4.1, 4.1, 4.0, 4.0], "ωB97M-V": [4.1, 4.1, 4.0, 4.0], "spread": [0.0, 0.0, 0.0, 0.0]}, "log10_rate_per_site_per_second": {"r²SCAN+rVV10": [4.1, 4.1, 4.0, 2.6], "rev-vdW-DF2": [4.1, 4.0, 1.3, -1.2], "optB88-vdW": [4.1, 4.1, 3.8, 1.3], "HSE06-D3(BJ)": [4.1, 4.1, 4.0, 3.9], "ωB97M-V": [4.1, 4.1, 4.0, 3.7], "spread": [0.0, 0.1, 2.7, 5.1]}}]}, "notes_on_the_results": {"doubts": ["The bound molecule comes within 2.9 Å of its periodic image, so its energy includes that contact.", "The bound molecule has a bond far longer than in the gas (Hf–C, by 57%), so it's only loosely called whole. Its binding, and the barriers that count from it, are those of a molecule that has already opened or partly come apart."]}, "run_times": ["placing of the adsorbate's starts, by geometry alone: 7 s on 4 vCPUs (AMD EPYC).", "relaxations with a learned potential, and not DFT, 2 runs (129 atoms): 3 to 60 s each on one shared H100.", "anneals by molecular dynamics, and relaxations with a learned potential, and not DFT, 3 runs (129 atoms): 32 to 74 s each on one shared H100.", "search for poses with the learned potential PET-MAD-S 1.6.0 and D3 (129 atoms): 1,580 s on 16 vCPUs (Intel Xeon).", "r²SCAN+rVV10 relaxation, with the learned potential PET-MAD choosing the steps, 12 runs (93 to 129 atoms): 52 to 644 s each on 16 vCPUs (AMD EPYC, Intel Xeon).", "r²SCAN+rVV10 single point, with a search for lower electronic states, 12 runs (93 to 129 atoms): 102 to 489 s each on 16 vCPUs (AMD EPYC, Intel Xeon).", "r²SCAN+rVV10 relaxation of a molecule in the DFT code, with the learned potential PET-MAD choosing the steps (36 atoms): 74 s on 16 vCPUs (AMD EPYC).", "r²SCAN+rVV10 single point of a molecule in the DFT code, with a search for lower electronic states (36 atoms): 57 s on 16 vCPUs (AMD EPYC).", "search for the step's paths with the learned potential PET-MAD and D3(BJ) (129 atoms): 8,294 s on 16 vCPUs (Intel Xeon).", "first guesses at the step's saddles with the learned potential PET-MAD and D3(BJ) (129 atoms): 573 s on 16 vCPUs (Intel Xeon).", "searches for saddles and their ends with a learned potential, and not DFT, 3 runs (129 atoms): 20 to 498 s each on one shared H100.", "turning groups about their bonds, with no energies: 4 s on 4 vCPUs (Intel Xeon).", "checks of the proposed structures with the learned potential PET-MAD and D3(BJ) (129 atoms): 312 s on 8 vCPUs (AMD EPYC).", "r²SCAN+rVV10 search for saddles and their ends in the DFT code, with the learned potential PET-MAD choosing the steps, 2 runs (129 atoms): 339 to 1,380 s each on 32 vCPUs (AMD EPYC, Intel Xeon).", "rev-vdW-DF2 single point of a molecule in the DFT code, with a search for lower electronic states (36 atoms): 27 s on 16 vCPUs (AMD EPYC).", "optB88-vdW single point of a molecule in the DFT code, with a search for lower electronic states (36 atoms): 40 s on 16 vCPUs (Intel Xeon).", "HSE06-D3(BJ) single point of a molecule in the DFT code, with a search for lower electronic states (36 atoms): 16 s on one H200.", "ωB97M-V single point of a molecule in the DFT code, with a search for lower electronic states (36 atoms): 22 s on one H200.", "rev-vdW-DF2 single point, with a search for lower electronic states, 3 runs (93 to 129 atoms): 64 to 228 s each on 16 vCPUs (AMD EPYC, Intel Xeon).", "optB88-vdW single point, with a search for lower electronic states, 3 runs (93 to 129 atoms): 50 to 95 s each on 16 vCPUs (AMD EPYC, Intel Xeon).", "HSE06-D3(BJ) single point, with a search for lower electronic states, 3 runs (93 to 129 atoms): 479 to 1,084 s each on 16 vCPUs (AMD EPYC, Intel Xeon).", "ωB97M-V single point, with a search for lower electronic states, 3 runs (93 to 129 atoms): 2,163 to 5,559 s each on 16 vCPUs (AMD EPYC, Intel Xeon).", "r²SCAN+rVV10 search for saddles and their ends in the DFT code, with the learned potential PET-MAD choosing the steps, 2 runs (129 atoms): 5,340 to 5,548 s each on 16 vCPUs (Intel Xeon).", "rev-vdW-DF2 single points on 3 structures in the DFT code, with a search for lower electronic states (129 atoms): 254 s on 16 vCPUs (Intel Xeon).", "optB88-vdW single points on 3 structures in the DFT code, with a search for lower electronic states (129 atoms): 230 s on 16 vCPUs (AMD EPYC).", "HSE06-D3(BJ) single points on 3 structures in the DFT code, with a search for lower electronic states (129 atoms): 2,108 s on 16 vCPUs (Intel Xeon).", "ωB97M-V single points on 3 structures in the DFT code, with a search for lower electronic states (129 atoms): 19,969 s on 16 vCPUs (Intel Xeon).", "r²SCAN+rVV10 force constants by finite differences in the DFT code, 9 runs (36 to 129 atoms): 123 to 4,662 s each on 16 vCPUs (AMD EPYC, Intel Xeon)."]}